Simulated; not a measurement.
{"formula": "BaSc2(P2O7)2", "space_group": "P-1", "property": "quasiparticle band gap", "method": {"name": "G₀W₀ from r²SCAN, without phonons or spin–orbit coupling, but for the values that name the coupling", "program": "dft", "known_error": "In our tests on 11 crystals to which it gave over 7 eV, G₀W₀ from r²SCAN missed the measured band gap by 0.45 eV on average and by up to 0.9, and was too wide in all five oxides and too narrow in three of four fluorides."}, "notes": ["The quasiparticles' weights and the gaps between the same states are interpolated between the mesh's points, where other states can leak into them, and so are only rough.", "For the gap with spin–orbit coupling, each band edge is moved as the coupling moves it in r²SCAN.", "Excitons absorb light below this gap: by some tens of meV in a covalent semiconductor, by up to several tenths of an eV in an oxide, and by 1 to 4 eV where molecular ions or separate groups, such as NO₂⁻ or VO₄³⁻, hold them.", "The DFT code gives the quasiparticle levels, and our own scripts extrapolate them in plane waves and k-points and interpolate them onto a denser mesh of k-points.", "Coordinates of k are in the reciprocal axes of the conventional cell."], "caution": "Some of these results are doubtful; see the notes after them.", "values": {"band_gap_eV": 8.74, "gap_type": "indirect, but nearly direct", "valence_top_at": "near k = (−0.14, 0.09, 0.4)", "conduction_bottom_at": "Γ", "least_direct_gap_eV": 8.78, "least_direct_gap_at": "Γ", "numerical_error_eV": 0.11, "quasiparticle_weight_at_valence_top": 0.8, "quasiparticle_weight_at_conduction_bottom": 0.87, "gap_between_the_same_states_in_r²SCAN_eV": 6.34, "gap_between_the_same_states_with_bare_exchange_eV": 15.6, "band_gap_with_spin_orbit_eV": 8.74, "least_direct_gap_with_spin_orbit_eV": 8.78}, "structure": {"cell": {"a": 6.342, "b": 6.43, "c": 8.031, "alpha": 95.88, "beta": 100.57, "gamma": 107.18}, "sites": [["Ba", "1a", 0, 0, 0], ["Sc", "2i", 0.3784, 0.6961, 0.2279], ["P", "2i", 0.1865, 0.4703, 0.8099], ["P", "2i", 0.4734, 0.2476, 0.3324], ["O", "2i", 0.0573, 0.6689, 0.2638], ["O", "2i", 0.2161, 0.6459, 0.9625], ["O", "2i", 0.2732, 0.5992, 0.6623], ["O", "2i", 0.3094, 0.3569, 0.244], ["O", "2i", 0.326, 0.3168, 0.851], ["O", "2i", 0.4287, 0.0276, 0.2184], ["O", "2i", 0.4661, 0.2311, 0.5163]], "relaxed_in": "r²SCAN", "starting_structure": "a guess, made by putting other elements into another crystal's structure, and relaxing or resizing it with learned potentials"}, "ground_state": {"method": "r²SCAN", "program": "dft", "energy_above_hull_meV_per_atom": 0, "band_gap_eV": 5.67, "magnetic_order": "none"}, "notes_on_the_results": {"notes": ["Other k-points, in another valley or along a flat band, lie so near an edge in energy that whether the gap is direct is too close to tell. Taken at face value, the valence band is 0.03 eV lower at the zone-boundary point k = (0, 0.5, −0.5) than at a point near k = (−0.14, 0.09, 0.4).", "In r²SCAN the conduction-band bottom lies elsewhere, at a point near k = (0.24, −0.56, 0.21). G₀W₀ puts the band there 0.28 eV above its own bottom.", "G₀W₀ changes the order of the bands at the bottom's k-point: another state there starts 0.54 eV lower in r²SCAN, but G₀W₀ lifts it further.", "On 24 k-points, with the screening and the empty bands cut off at 100 eV, G₀W₀'s gap is an unconverged 8.08 eV. Extrapolating the mesh, from 8 and 24 points, changes that by 0.00 eV. Extrapolating the basis, by runs with harder PAW files and cutoffs of up to 260 eV on a coarser mesh, and by a remainder that is fitted to higher cutoffs in small cells, changes it by +0.67 eV. An edge lies between the mesh's points, where the correction is interpolated. The numerical error is about ±0.11 eV, mostly from the basis.", "Leaving out phonons usually makes so wide a gap wider than the real one, but G₀W₀ itself can fall short here, and the two errors then partly cancel: against measured gaps with the phonons' narrowing removed, G₀W₀ from r²SCAN was 0.3 eV too narrow in MgO and 0.9 in LiF.", "Spin–orbit coupling changes r²SCAN's gap by under 0.02 eV."]}, "run_times": {"this_property": ["G₀W₀@r²SCAN quasiparticle energies with their ground state, 4 runs (21 atoms): from 17 s (2 k-points, 757 bands, 100 eV screening cutoff) to 66 s (2 k-points, 1,528 bands, 165 eV screening cutoff) on 4 vCPUs (Intel Xeon), summing to 2.7 min.", "G₀W₀@r²SCAN quasiparticle energies with their ground state, 2 runs (21 atoms): 30 s (24 k-points, 757 bands, 100 eV screening cutoff) and 41 s (2 k-points, 2,955 bands, 260 eV screening cutoff) on 16 vCPUs (AMD EPYC).", "r²SCAN single point with band energies (21 atoms, 36 k-points, bands at 12 k-points): 6 s on 16 vCPUs (AMD EPYC).", "r²SCAN single point with band energies (21 atoms, 36 k-points, bands at 4 k-points): 9 s on 4 vCPUs (AMD EPYC).", "r²SCAN+SOC single point with band energies (21 atoms, 36 k-points, with a search for the band edges over many further k-points): 18 s on 16 vCPUs (AMD EPYC).", "Together these used 37 vCPU-minutes."]}}